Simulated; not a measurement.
{"formula": "W2MoTe2Se4", "space_group": "P-6m2", "property": "point defect", "of": {"defect": "Te vacancy"}, "method": {"name": "r²SCAN+rVV10 supercell at one k-point, searched from several starting structures in PBEsol, corrected for its size, and set against HSE06's band edges", "program": "VASP 6.6.1, with our DFT code for the band edges and the permittivity, and pydefect 0.10.1 for the correction", "known_error": "Seven anion vacancies' levels were 0.6 eV from measured ones on average; formation energies were 0.5 eV off for Schottky and Frenkel pairs, nearly all in halides, and a like calculation of neutral oxygen vacancies was 0.8 eV off."}, "notes": ["The remaining notes are on the crystal's structure and ground state.", "Without spin–orbit coupling, a narrow gap in r²SCAN+rVV10 of a compound of Sb, Te, Hg or Tl can be too wide as well as too narrow."], "caution": "Some of these results are doubtful; see the notes after them.", "values": {"host_band_gap_eV": 1.15, "stable_charges": [0], "transition_levels": [], "formation_energy_with_fermi_level_at_valence_band_top_eV": {"0": 1.57, "-1": 2.82, "-2": 3.99}, "formation_energy_with_fermi_level_in_mid_gap_eV": 1.57, "growth_for_these_energies": {"favours_the_defect": "most", "chemical_potentials_from_elements_at_0_K_eV": {"Te": -0.24}, "in_equilibrium_with": ["the phases into which the crystal would decompose, in its place", "elemental W", "solid MoTe₂ from the Materials Project", "solid WSe₂ from the Materials Project", "solid W₂MoSe₆ from our own calculations"]}, "opposite_growth": {"chemical_potentials_from_elements_at_0_K_eV": {"Te": 0.0}, "in_equilibrium_with": ["the phases into which the crystal would decompose, in its place", "elemental Te"], "adds_to_formation_energy_eV": 0.24}}, "structure": {"cell": {"a": 3.372, "c": 20.915}, "sites": [["W", "2g", 0, 0, 0.3295], ["Mo", "1c", "1/3", "2/3", 0], ["Te", "2g", 0, 0, 0.089], ["Se", "2h", "1/3", "2/3", 0.251], ["Se", "2h", "1/3", "2/3", 0.4079]], "relaxed_in": "r²SCAN+rVV10", "starting_structure": "a calculated one from the Alexandria database"}, "ground_state": {"method": "r²SCAN+rVV10", "program": "our DFT code", "energy_above_hull_meV_per_atom": 40, "magnetic_order": "none"}, "notes_on_the_results": {"notes": ["Charges from +2 to −2 were calculated, in a supercell of 81 atoms whose images lie 10.1 Å apart. There, at one mean-value k-point, away from Γ, VASP relaxed nine defect structures with PBEsol, and then, with r²SCAN+rVV10, the best at each charge that the defect held. A relaxation stops, often at its first step in the second functional, once it is predicted to gain under 4 meV more in the first or 8 meV in the second, and that gain is counted. One that runs out of steps may have up to 50 meV left. The size correction (after Kumagai and Oba) uses a static permittivity taken as 6.1 to 16.7 by axis. In our DFT code's perturbation theory with r²SCAN a polar vibration is too near zero in frequency to fix the permittivity, and that vibration is taken as real and very soft.", "Aligned by the mean electrostatic potential, HSE06's valence-band top lies 0.14 eV below r²SCAN+rVV10's, and its conduction-band bottom 0.14 eV above r²SCAN+rVV10's, whose gap is 0.87 eV with the supercell's settings. These values leave out spin–orbit coupling, which narrows the ground state's gap by 0.07 eV. Unless it is said below, a deep level stays put while those edges move, so its depth changes by that edge's shift.", "The defect is neutral at every Fermi level, with no level in the gap. No negative state was found to be stable in the gap (though the crossing (0/−1) lies only 0.10 eV inside the conduction band).", "At a charge of 0, its 3 nearest Mo (at first 2.69 Å away) move about 0.05 Å inwards.", "These energies put the crystal 40 meV per atom above its competing phases of other formulas, so it is taken as level with them, which narrows the chemical potentials' range or fixes them.", "At a charge of −1 and −2, where it isn't stable, the last carriers may be the band's own, which only so small a cell holds near the defect."]}, "run_times": {"this_property": ["Our DFT code, r²SCAN single point, 2 runs (9 atoms): 10 s (98 k-points) and 19 s (242 k-points) on 4 vCPUs (AMD EPYC).", "Our DFT code, r²SCAN single point with band energies, 3 runs (9 atoms, 162 k-points): from 19 s (bands at 12 k-points) to 37 s (bands at 80 k-points) on 4 vCPUs (AMD EPYC), summing to 81 s.", "Our DFT code, HSE06 single point with band energies (9 atoms, 128 k-points, bands at 3 k-points): 1.9 min on 16 vCPUs (AMD EPYC).", "Our DFT code, HSE06 single point (9 atoms, 128 k-points): 51 s on 16 vCPUs (AMD EPYC).", "Our DFT code, r²SCAN single point with band energies (9 atoms, 162 k-points, bands at 4 k-points): 14 s on 4 vCPUs (AMD EPYC).", "Our DFT code, r²SCAN DFPT Γ-point phonons, permittivity and Born charges with their ground state (9 atoms, 162 k-points, further k-points of its own for the field's response): 67 s on 16 vCPUs (AMD EPYC).", "pydefect, finite-size charge corrections, 9 runs: 3 to 4 s each on 4 vCPUs (AMD EPYC), summing to 29 s.", "Its runs, timed or not, include those on the perfect crystal, and any on an element, but not those behind its hull of competing phases."]}}